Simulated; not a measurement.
{"formula": "SnTaO3", "space_group": "C2", "property": "point defect", "of": {"defect": "Sn vacancy", "site": ["Sn", "2a", 0, 0.3326, 0]}, "method": {"name": "HSE06 supercell at one k-point, with the atoms held where r²SCAN left them after a search in PBEsol, and corrected for its size", "program": "VASP 6.6.1, with our DFT code for the band gap and the permittivities, and pydefect 0.10.1 for the correction", "known_error": "This sort of defect wasn't checked systematically, but donors' levels deeper than 0.1 eV were 0.3 eV from measured ones on average, and anion vacancies' 0.5 eV; those tests had no host whose gap r²SCAN closes."}, "notes": ["Charges from +2 to −2 were calculated, in a supercell of 60 atoms whose images lie 9.7 Å apart. There, at one mean-value k-point, away from Γ, VASP relaxed 16 defect structures with PBEsol, and then, with r²SCAN, the best at each charge that the defect held. A relaxation stops, often at its first step in the second functional, once it is predicted to gain under 4 meV more in the first or 8 meV in the second, and that gain is counted. One that runs out of steps may have up to 50 meV left. The size correction (after Kumagai and Oba) uses a static permittivity of 34 to 53 by axis, from our DFT code's perturbation theory with r²SCAN. That functional gives this crystal next to no gap, so the permittivity is a rough one, from a coarse k-mesh that avoids the points of high symmetry. Of two sites it is on the one that is lowest at a charge of 0, by 0.27 eV in PBEsol. Its other charges were started only there, and on another site its levels may differ.", "The values leave out spin–orbit coupling."], "caution": "Some of these results are doubtful; see the notes after them.", "values": {"stable_charges": [2, 1, 0], "further_charges_may_be_stable": true, "transition_levels": [{"charges": "+2/+1", "above_valence_band_eV": 0.06, "below_conduction_band_eV": 0.0, "kind": "shallow donor"}, {"charges": "+1/0", "above_valence_band_eV": 0.06, "below_conduction_band_eV": 0.0, "kind": "shallow donor"}]}, "structure": {"cell": {"a": 5.303, "b": 9.185, "c": 7.049, "beta": 103.35}, "sites": [["Sn", "2a", 0, 0, 0], ["Sn", "2a", 0, 0.3326, 0], ["Ta", "2b", 0, 0.1632, 0.5], ["Ta", "2b", 0, 0.5016, 0.5], ["O", "4c", 0.0486, 0.3298, 0.3336], ["O", "4c", 0.1436, 0.0267, 0.3299], ["O", "4c", 0.1517, 0.6284, 0.3395]], "relaxed_in": "r²SCAN", "starting_structure": "a calculated one from the Alexandria database"}, "ground_state": {"method": "r²SCAN", "program": "our DFT code", "energy_above_hull_meV_per_atom": 108, "magnetic_order": "none"}, "notes_on_the_results": {"notes": ["From another starting structure this defect rearranged the whole cell, so a lower form exists, its energies are upper limits, and its levels may be wrong.", "VASP then ran HSE06 on two of the defect's structures and on the perfect cell, with the atoms held. Those are the states that were stable in r²SCAN or might become so, and the hybrid hasn't tested any other charge. The valence-band top is the perfect cell's highest level, moved by r²SCAN's step from its k-point to the true top, and the gap of 0.1 eV is HSE06's by our DFT code.", "As the Fermi level rises through the gap, the defect's charge goes from +2 to +1, then 0. (+2/+1) is shallow: no deeper state of its electron was found, and a hydrogen-like model with a calculated band mass of 0.11 free-electron masses binds it by under 0.01 eV. (+1/0) is shallow: no deeper state of its electron was found, and a hydrogen-like model with a calculated band mass of 0.11 free-electron masses binds it by under 0.01 eV. No negative state was found to be stable in the gap.", "Counting from the valence-band top, the study from r²SCAN's energies, in the same gap, has (+2/+1) shallow, under 0.01 eV from the conduction-band bottom by a hydrogen-like model; (+1/0) shallow, under 0.01 eV from the conduction-band bottom by a hydrogen-like model.", "At a charge of +2, one Sn atom nearby moves 1.1 Å away from the site, and then has 2 O at 2.15 to 2.37 Å, while one other Sn atom moves 1.0 Å away from the site, and 4 atoms have between them formed 2 O–Sn bonds of 2.37 to 2.41 Å.", "At a charge of −2 at least one starting structure didn't settle, or rearranged the whole cell, and is left out. No search was made for a distortion that traps its electron on the host's atoms, and one so light is taken to stay free.", "With so narrow a gap in r²SCAN the bands are far from parabolic, so the band mass is rough, and so is a shallow level's depth. Only the nearest neighbours are listed, so longer bonds may be left out.", "The study in r²SCAN has these doubts, which the hybrid hasn't tested. Two or more of the vacancy's holes can bond the anions around it in many ways, and the search began from few of those. In our tests on cations' vacancies a wider one lowered some states by over 1 eV, and changed the stable charges of 25 of 38, mostly by adding a positive one low in the gap. So at the charges that hold that many holes the energy may be too high, and a stable charge or a level may be missing or wrong.", "A shallow level's depth isn't the hybrid's own, since the model takes its mass and permittivity from the study in r²SCAN. The level (+2/+1) lies so near the valence-band top that the charge +2 may not be stable. The level (+1/0) lies so near the valence-band top that the charge +1 may not be stable.", "In r²SCAN the crystal's bands meet or nearly do, so its step to the valence-band top is rough.", "The remark that a lower form exists rests on a run at a charge of +4, beyond the charges that were calculated here. So a further charge may be stable, but that doesn't show a lower form at any of these.", "The remaining notes are on the crystal's structure and ground state.", "The ground state's bands, in r²SCAN, touch or overlap only slightly, and that functional can close a real gap."]}, "run_times": {"this_property": ["Our DFT code, r²SCAN single point (10 atoms, 75 k-points): 5 s on 4 vCPUs (AMD EPYC 9R45).", "Our DFT code, HSE06 single point with band energies, 6 runs (10 atoms, 80 k-points): from 72 s (bands at 1 k-point) to 3.9 min (bands at 10 k-points) on 16 vCPUs, summing to 16 min.", "Our DFT code, HSE06 single point (10 atoms, 80 k-points): 64 s on 16 vCPUs (AMD EPYC).", "Our DFT code, r²SCAN single point with band energies (10 atoms, 147 k-points, bands at 4 k-points): 10 s on 4 vCPUs (AMD EPYC).", "Our DFT code, r²SCAN DFPT permittivity and Born charges with their ground state (10 atoms, 45 k-points): 6.4 min on 4 vCPUs (Intel Xeon 6975P-C).", "Our DFT code, r²SCAN DFPT Γ-point phonons with their ground state (10 atoms, 45 k-points): 38 min on 4 vCPUs (Intel Xeon Platinum 8488C).", "pydefect, finite-size charge corrections, 19 runs: 2 to 4 s each on 4 vCPUs, summing to 49 s.", "Its runs, timed or not, include those on the perfect crystal, and the semilocal search for the defect's structures."]}}